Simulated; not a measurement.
{"formula": "AuF", "space_group": "Pnma", "property": "electric field gradients and quadrupole couplings", "method": {"name": "r²SCAN+rVV10", "program": "dft", "known_error": "These runs use's own PAW data, which differ from the ground state's."}, "notes": ["The gradients are for atoms at rest. Vzz is the tensor's principal value of largest size. A coupling is the size of eQVzz/h, for the isotope's tabulated quadrupole moment Q (Stone, IAEA, INDC(NDS)-0833, 2021).", "Spin–orbit coupling is left out, which can move the gradients at and beside Au. In our tests it moved some heavy elements' by next to nothing, and Bi's in Bi₂Se₃ by over half."], "caution": "Some of these results are doubtful; see the notes after them.", "values": {"sites": {"Au": {"Vzz_1e21_V_per_m2": 3.96, "asymmetry": 0.09, "Vzz_axis": "along b", "isotope": "197Au", "quadrupole_coupling_size_MHz": 52.3, "highest_NQR_line_MHz": 26.2}, "F": {"Vzz_1e21_V_per_m2": -12.3, "asymmetry": 0.45}}}, "structure": {"cell": {"a": 11.145, "b": 3.328, "c": 3.155}, "sites": [["Au", "4c", 0.0768, 0.25, 0.1233], ["F", "4c", 0.3149, 0.25, 0.8108]], "relaxed_in": "r²SCAN+rVV10", "starting_structure": "a calculated one from the Open Quantum Materials Database"}, "ground_state": {"method": "r²SCAN+rVV10", "program": "dft", "energy_above_hull_meV_per_atom": 36, "magnetic_order": "none"}, "notes_on_the_results": {"notes": ["By Löwdin's projections in the DFT code, Au's d orbitals hold 9.43 electrons, and dxy + dx²−y² − (dxz + dyz)/2 − dz² is +0.21, with z along the axis of Vzz. These counts move charge from anions to cations, so they compare only between sites with like neighbours, and to about 0.03 electron. A positive imbalance makes Vzz more positive, but uneven p orbitals, which aren't counted, often outweigh it.", "The gradient at Au is less sure than the known error says. Those of linear gold(I) were 11 to 38% too small, and those of square-planar gold(III) up to 1.9 mm/s off, most of all where the measured one is near zero.", "At F, a coarser mesh of k-points may change the gradient by up to a quarter, or by 0.04 × 10²¹ V/m² where it is small.", "The remaining notes are on the crystal's structure and ground state.", "The ground state's bands, in r²SCAN+rVV10, touch or overlap only slightly, and that functional can close a real gap."]}, "run_times": {"this_property": ["r²SCAN+rVV10 single point with electric field gradients (8 atoms, 3,420 k-points): 3.0 min on 4 vCPUs (Intel Xeon).", "r²SCAN+rVV10 single point with electric field gradients on a coarser k-mesh as a check (8 atoms, 1,560 k-points): 60 s on 4 vCPUs (Intel Xeon).", "r²SCAN+rVV10 single point (8 atoms, 792 k-points): 27 s on 4 vCPUs (AMD EPYC).", "Together these used 18 vCPU-minutes."]}}